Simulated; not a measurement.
{"material": "amorphous SiO₂/largely crystalline HfO₂ with an oxide layer of 75% Ce and 25% Ac", "family": "dipole layers between amorphous silica and largely crystalline hafnia", "design": {"dopant": "Ac", "codopant": "Ce", "share": 75}, "added_cations_1e14_per_cm2": {"Ac": 1.81, "Ce": 5.44}, "method": "Learned potentials made this structure. NEP89 quenched the two films, and PET-MAD relaxed them, and then, with every mass set to 25 u, melted the middle of the stack at 5000 K, held it at 3200 K for 4.5 ps, cooled it to 1400 K in 9 ps and then to 100 K, and relaxed it. r²SCAN at 500 eV (PAW, Γ point, dipole correction) then relaxed it for up to 12 steps, towards 0.12 eV/Å. Atoms tagged 0 stayed where the potentials put them, and those tagged 2 moved as one body. The undoped stacks' and crystalline oxides' values were calculated beforehand in the DFT code, with the same PAW files. A threshold shift is the vacuum step of a blank, which is the same stack with a layer of HfO₂, less this stack's.", "check_against_measurements": "This method missed its check: for six elements, differences between mean shifts were 0.32 V off, where 0.25 was allowed and predicting no change gives 0.44. That supports a large change's direction, and not its size. The other quantities are unchecked. No measured shift was compared for Ac. No measured shift was compared for Ce.", "limits": "There is no silicon channel, gate metal or fixed charge, and the layer was put at the interface by hand. The potentials have no explicit long-range electrostatics. PET-MAD's energies favour large dipoles more than r²SCAN's do, so it probably exaggerates differences between layers. The slab's free faces can set its gap. The melt's height is fixed by an assumed volume for each oxide, which the added thickness mostly repeats.", "note": "This is one small glass. Its step scatters from glass to glass by 0.6 to 1.2 V, depending on the layer, so only the mean of many is a prediction. A state's shares are as the DFT code divides it among the atoms, and another division would give other shares.", "zero_of_the_shifts": "The blank only adds HfO₂ to HfO₂, which should shift nothing, yet its vacuum step lies 0.26 ± 0.05 V from that of the stack with no layer, for an unknown cause. So the zero of these shifts is unsure by about that much, and those from the blank were mostly more negative than the measured ones.", "threshold_shift_of_all_cells_V": {"mean": -0.595, "standard_error": 0.069, "cells": 121, "mean_from_the_stack_with_no_layer": -0.328}, "r2SCAN": {"vacuum_step_hafnia_less_silica_eV": -1.194, "slab_gap_eV": 1.178, "highest_filled_state_shares": {"O": 0.95, "Si": 0.0, "Hf": 0.04, "Ce": 0.0, "Ac": 0.0}, "lowest_empty_state_shares": {"O": 0.04, "Si": 0.0, "Hf": 0.0, "Ce": 0.95, "Ac": 0.0}, "threshold_shift_V": -0.399, "largest_force_left_eV_per_angstrom": 0.205, "dopants": {"Ac": {"effective_coordination_number": 7.2, "oxygen_bond_angstrom": 2.614, "share_of_its_oxygens_on_Si": 0.13, "share_of_its_oxygens_on_Hf": 0.93}, "Ce": {"effective_coordination_number": 4.43, "oxygen_bond_angstrom": 2.201, "share_of_its_oxygens_on_Si": 0.5, "share_of_its_oxygens_on_Hf": 0.54}}, "Si_O_Si_bridges": 39, "oxygens_on_one_Si": 18, "O_O_bonds": 0}, "structure_from_the_learned_potentials": {"cell_angstrom": [10.5, 10.5, 29.0], "elements": "O O O Si O Si O Si O O O Si Si O Si O Si O O Si O O O Si Si O O O Si Si O Si O Si O Si O Si O Si O O Si O Si O O O O Si O O O O O O O O O O Si O Si O Si O O O O O Si O O O O O Hf O Hf Hf Hf Hf O O O O Hf O O Hf O O Hf O O Hf O O Hf O O O Hf O O O O Hf O Hf Hf O O O Hf O Hf O Hf O Hf O O Hf O O O O O O O O O O Hf Hf O Hf O Hf O O Hf O Ce O O Ce Ce O O Ac O O O Ce O Ce O Ce O O Ac O O O O", "tags": "00010110010111000001011011011100011010101001101101001010110000110101000111112111221121212222221222112111212122122211121211122221211211212212211211111111111111111111111", "positions_angstrom": [[5.747, 2.725, 7.394], [1.735, 3.892, 5.425], [0.318, 4.396, 7.572], [6.132, 3.135, 8.928], [6.294, 5.914, 7.254], [3.45, 4.196, 10.546], [10.174, 4.793, 10.077], [0.259, 4.372, 5.944], [9.318, 0.576, 5.164], [6.343, 7.71, 11.813], [5.131, 6.697, 5.158], [5.307, 0.077, 13.317], [0.878, 4.872, 9.021], [5.69, 1.261, 12.272], [8.843, 1.992, 5.824], [10.344, 5.91, 5.541], [7.461, 5.685, 8.356], [9.013, 8.357, 5.804], [1.593, 8.544, 7.528], [6.873, 8.096, 10.336], [6.5, 4.325, 5.203], [5.645, 8.814, 9.537], [6.579, 9.672, 13.767], [5.953, 2.95, 5.805], [1.602, 7.942, 9.022], [6.44, 7.02, 15.937], [3.918, 0.04, 8.39], [1.459, 6.377, 8.849], [2.309, 4.542, 16.218], [4.268, 8.958, 8.72], [9.634, 3.344, 5.334], [9.035, 6.769, 6.006], [1.346, 0.962, 8.196], [6.937, 1.955, 11.488], [6.954, 3.178, 15.775], [6.416, 5.857, 5.625], [0.503, 8.482, 10.054], [2.049, 9.017, 6.045], [6.626, 1.912, 9.865], [10.226, 0.905, 8.227], [7.273, 6.607, 9.699], [4.352, 7.884, 7.497], [3.193, 3.701, 6.153], [2.205, 4.056, 9.488], [7.953, 7.362, 16.494], [0.735, 9.336, 5.188], [3.064, 8.384, 9.692], [2.971, 3.386, 11.875], [9.304, 1.963, 7.393], [9.003, 10.384, 10.892], [8.743, 6.346, 7.578], [9.842, 10.011, 7.5], [4.902, 7.14, 14.03], [4.4, 3.028, 5.24], [9.604, 7.194, 11.965], [3.531, 5.275, 6.634], [4.839, 3.782, 9.701], [1.47, 1.013, 13.671], [7.236, 1.981, 5.489], [2.794, 10.474, 6.152], [9.833, 9.723, 5.9], [7.792, 6.409, 5.05], [0.235, 8.288, 11.672], [10.039, 9.762, 12.008], [3.943, 6.858, 6.26], [9.738, 0.769, 9.755], [7.516, 4.09, 8.673], [2.763, 0.287, 16.392], [2.828, 7.73, 5.447], [3.059, 2.506, 7.276], [2.815, 0.906, 7.505], [8.081, 9.174, 10.299], [0.633, 9.394, 14.914], [9.588, 2.371, 14.258], [1.594, 4.03, 17.614], [5.771, 8.101, 20.202], [0.516, 5.618, 23.52], [1.278, 5.321, 15.238], [0.345, 4.011, 19.322], [0.93, 0.208, 20.178], [2.267, 8.283, 22.415], [7.514, 5.619, 23.52], [4.853, 9.129, 17.21], [10.304, 4.432, 12.976], [7.516, 6.871, 21.936], [5.667, 3.126, 20.271], [9.265, 8.282, 22.418], [7.366, 1.883, 18.498], [7.513, 4.147, 22.132], [5.762, 3.031, 22.422], [0.514, 9.398, 22.132], [9.263, 4.471, 23.947], [7.516, 0.367, 23.526], [7.513, 1.62, 21.944], [3.974, 2.498, 17.97], [0.515, 0.366, 23.526], [5.77, 9.72, 23.947], [2.265, 4.469, 23.949], [7.655, 3.614, 19.379], [2.473, 3.038, 20.334], [7.518, 9.4, 22.128], [6.673, 5.392, 19.171], [7.55, 7.11, 19.737], [8.51, 8.273, 15.229], [5.76, 1.663, 23.898], [0.646, 7.583, 17.684], [2.263, 6.911, 23.887], [4.375, 7.33, 16.304], [5.765, 6.914, 23.889], [4.014, 5.619, 23.518], [2.629, 10.096, 14.586], [4.011, 4.146, 22.129], [9.263, 9.718, 23.95], [9.266, 1.661, 23.898], [2.041, 1.846, 17.285], [9.256, 8.076, 20.374], [6.868, 7.59, 13.862], [2.262, 1.659, 23.9], [0.442, 7.172, 19.644], [5.762, 4.473, 23.944], [4.169, 1.762, 19.814], [3.86, 7.179, 18.323], [0.218, 1.32, 16.466], [2.263, 3.028, 22.424], [0.514, 6.87, 21.934], [4.015, 6.871, 21.934], [2.267, 9.717, 23.945], [9.491, 5.63, 19.514], [9.267, 6.912, 23.892], [9.901, 10.293, 19.146], [0.684, 1.913, 18.925], [0.515, 1.619, 21.942], [2.7, 0.309, 19.201], [5.272, 0.221, 19.297], [9.263, 3.031, 22.423], [4.185, 9.031, 19.128], [4.012, 1.62, 21.942], [5.768, 8.283, 22.415], [1.62, 5.575, 19.774], [4.017, 0.366, 23.525], [4.019, 9.399, 22.131], [9.295, 3.055, 20.38], [9.285, 1.323, 17.928], [0.515, 4.146, 22.132], [3.767, 7.487, 12.198], [8.254, 0.486, 16.373], [1.619, 8.021, 12.466], [9.583, 0.37, 14.655], [8.498, 4.137, 15.245], [7.374, 3.433, 11.908], [3.649, 5.383, 16.517], [5.815, 0.969, 16.767], [7.766, 5.792, 13.645], [2.489, 3.06, 15.526], [8.964, 6.085, 16.385], [1.39, 3.091, 13.416], [3.713, 5.744, 11.032], [0.511, 7.38, 15.677], [4.016, 9.651, 12.808], [8.798, 5.163, 11.716], [2.813, 8.114, 15.331], [1.987, 8.611, 20.242], [3.973, 5.135, 19.496], [9.244, 3.485, 17.886], [4.557, 0.67, 14.624], [8.164, 0.916, 11.793], [7.832, 7.963, 17.966]]}, "structure_after_r2SCAN": {"cell_angstrom": [10.5, 10.5, 29.0], "elements": "O O O Si O Si O Si O O O Si Si O Si O Si O O Si O O O Si Si O O O Si Si O Si O Si O Si O Si O Si O O Si O Si O O O O Si O O O O O O O O O O Si O Si O Si O O O O O Si O O O O O Hf O Hf Hf Hf Hf O O O O Hf O O Hf O O Hf O O Hf O O Hf O O O Hf O O O O Hf O Hf Hf O O O Hf O Hf O Hf O Hf O O Hf O O O O O O O O O O Hf Hf O Hf O Hf O O Hf O Ce O O Ce Ce O O Ac O O O Ce O Ce O Ce O O Ac O O O O", "tags": "00010110010111000001011011011100011010101001101101001010110000110101000111112111221121212222221222112111212122122211121211122221211211212212211211111111111111111111111", "positions_angstrom": [[5.747, 2.725, 7.394], [1.735, 3.892, 5.425], [0.318, 4.396, 7.572], [6.159, 3.144, 8.899], [6.294, 5.914, 7.254], [3.524, 4.247, 10.492], [10.107, 4.96, 9.924], [0.259, 4.372, 5.944], [9.318, 0.576, 5.164], [6.327, 7.705, 11.718], [5.131, 6.697, 5.158], [5.4, 0.015, 13.14], [0.91, 4.904, 8.988], [5.747, 1.196, 12.094], [8.843, 1.992, 5.824], [10.344, 5.91, 5.541], [7.461, 5.685, 8.356], [9.013, 8.357, 5.804], [1.593, 8.544, 7.528], [6.875, 8.11, 10.263], [6.5, 4.325, 5.203], [5.667, 8.849, 9.474], [6.658, 9.611, 13.595], [5.953, 2.95, 5.805], [1.628, 7.901, 9.015], [6.731, 7.14, 15.73], [3.918, 0.04, 8.39], [1.604, 6.343, 8.742], [2.658, 4.693, 15.991], [4.26, 8.964, 8.716], [9.634, 3.344, 5.334], [9.035, 6.769, 6.006], [1.346, 0.962, 8.196], [6.986, 1.946, 11.381], [6.957, 3.476, 16.0], [6.416, 5.857, 5.625], [0.473, 8.257, 10.077], [2.049, 9.017, 6.045], [6.667, 1.881, 9.772], [10.226, 0.905, 8.227], [7.28, 6.636, 9.659], [4.352, 7.884, 7.497], [3.193, 3.701, 6.153], [2.174, 4.05, 9.569], [8.254, 7.515, 16.223], [0.735, 9.336, 5.188], [3.054, 8.406, 9.697], [3.272, 3.374, 11.826], [9.304, 1.963, 7.393], [9.023, 10.385, 10.86], [8.743, 6.346, 7.578], [9.842, 10.011, 7.5], [5.154, 7.054, 13.878], [4.4, 3.028, 5.24], [9.335, 7.299, 12.048], [3.531, 5.275, 6.634], [4.884, 3.851, 9.63], [1.616, 1.157, 13.464], [7.236, 1.981, 5.489], [2.794, 10.474, 6.152], [9.833, 9.723, 5.9], [7.792, 6.409, 5.05], [0.128, 8.197, 11.689], [10.087, 9.757, 11.938], [3.943, 6.858, 6.26], [9.771, 0.788, 9.758], [7.516, 4.09, 8.673], [2.942, 0.392, 16.233], [2.828, 7.73, 5.447], [3.059, 2.506, 7.276], [2.815, 0.906, 7.505], [8.078, 9.211, 10.261], [0.799, 9.61, 14.83], [9.799, 2.879, 13.85], [1.87, 4.232, 17.354], [6.111, 8.255, 19.858], [0.848, 5.812, 23.187], [1.682, 5.436, 14.921], [0.755, 4.227, 19.127], [1.217, 0.342, 19.855], [2.598, 8.476, 22.082], [7.846, 5.813, 23.187], [5.113, 9.274, 16.901], [11.04, 4.81, 12.43], [7.848, 7.065, 21.603], [5.987, 3.265, 19.943], [9.597, 8.476, 22.085], [7.769, 1.847, 18.32], [7.845, 4.341, 21.799], [6.094, 3.225, 22.089], [0.846, 9.591, 21.799], [9.595, 4.665, 23.614], [7.848, 0.56, 23.193], [7.845, 1.814, 21.611], [4.264, 2.674, 17.696], [0.847, 0.559, 23.193], [6.101, 9.913, 23.614], [2.597, 4.662, 23.617], [7.932, 3.663, 19.103], [2.749, 3.256, 20.001], [7.849, 9.594, 21.796], [7.094, 5.529, 18.871], [7.918, 7.272, 19.428], [8.764, 8.346, 14.894], [6.092, 1.857, 23.566], [1.038, 7.65, 17.26], [2.595, 7.105, 23.555], [4.652, 7.493, 16.028], [6.096, 7.108, 23.557], [4.345, 5.812, 23.185], [2.78, 10.25, 14.424], [4.343, 4.339, 21.797], [9.595, 9.911, 23.617], [9.598, 1.855, 23.566], [2.338, 2.017, 17.072], [9.615, 8.273, 20.042], [7.182, 7.572, 13.607], [2.594, 1.852, 23.568], [0.807, 7.367, 19.257], [6.094, 4.667, 23.611], [4.457, 1.91, 19.524], [4.123, 7.365, 18.036], [0.512, 1.713, 16.076], [2.594, 3.222, 22.092], [0.846, 7.064, 21.602], [4.347, 7.065, 21.602], [2.599, 9.91, 23.612], [9.925, 5.848, 19.155], [9.599, 7.106, 23.559], [10.348, 10.367, 18.646], [0.923, 2.1, 18.636], [0.846, 1.812, 21.61], [2.976, 0.545, 18.929], [5.545, 0.388, 18.973], [9.595, 3.224, 22.091], [4.489, 9.163, 18.851], [4.344, 1.813, 21.61], [6.099, 8.476, 22.083], [2.006, 5.805, 19.507], [4.349, 0.56, 23.192], [4.351, 9.592, 21.799], [9.621, 3.296, 20.068], [9.616, 1.454, 17.581], [0.847, 4.339, 21.8], [3.778, 7.436, 12.324], [8.559, 0.86, 15.908], [1.452, 7.883, 12.569], [9.941, 0.741, 14.268], [8.623, 4.203, 15.411], [7.388, 3.431, 11.784], [3.981, 5.539, 16.299], [6.075, 1.096, 16.525], [7.987, 5.669, 13.618], [2.887, 3.205, 15.335], [9.282, 6.244, 16.151], [1.689, 3.361, 13.311], [3.709, 5.805, 10.986], [0.739, 7.502, 15.25], [4.08, 9.63, 12.635], [9.014, 4.99, 11.769], [3.07, 8.217, 14.935], [2.329, 8.823, 19.904], [4.357, 5.282, 19.137], [9.438, 3.624, 17.567], [4.702, 0.702, 14.424], [8.249, 0.96, 11.779], [8.192, 8.177, 17.666]]}, "run_times": ["melt and quench of 2 cells with the learned potential PET-MAD, 64 runs (167 atoms): 2,176 to 5,663 s each on 4 vCPUs (AMD EPYC, Intel Xeon).", "r²SCAN relaxation, 126 runs (167 atoms): 623 to 8,731 s each on 16 vCPUs (AMD EPYC, Intel Xeon).", "HSE06 single point, 4 runs (167 atoms): 1,169 to 1,828 s each on 16 vCPUs (AMD EPYC, Intel Xeon).", "r²SCAN relaxation, with no result as it passed its time limit: 21,604 s on 16 vCPUs (Intel Xeon)."]}